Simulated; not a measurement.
{"series": "Mo(CH2CHCH2)Cp(CO)* → Mo(CH2CHCH2)(CO)* + (Cp)* (Cp is cyclopentadienyl, C5H5), on the clean faces of conductors", "what_changes": "the face", "about": "These values are gathered from the members' own records, and the series may have further members that aren't given here. A pair of members is compared in the methods that have both. The methods disagree on it if two put it in opposite orders, each by more than any stated margin, and it's otherwise too close to tell if one is within that margin. Signs are counted likewise. A percentage is null where the mean size is within the margin. Agreement between methods doesn't show that they're right.", "quantities": [{"quantity": "the reaction's energy, in eV", "methods_and_checks": ["Plane-wave PAW DFT. rev-vdW-DF2 made the structures and vibrations, from starts that learned potentials proposed, and r²SCAN+rVV10, optB88-vdW and RPBE are single points on those structures. optB88-vdW is close kin to rev-vdW-DF2, so their agreement shows little, and RPBE has no dispersion, so it binds large fragments too weakly. A star marks what is adsorbed. Each fragment is alone in its cell on a clean face, where a film that grows is crowded and rough. Energies are electronic, with no zero-point energy unless they say so. Against 9 binding energies of H, O and small molecules on Ru, Rh and Ir, derived from measurements, the mean absolute error was 0.33 eV (29% of the mean size) in rev-vdW-DF2, 0.49 (43%) in r²SCAN+rVV10, 0.33 (29%) in optB88-vdW and 0.29 (25%) in RPBE. In rev-vdW-DF2, all of them were too strong. RPBE's error is mostly that of NH₃ and two alkanes, which it binds too weakly or not at all. In rev-vdW-DF2, 7 differences between them of over 0.2 eV (0.61 on average) were 25% off, and 100% had the right sign. So rev-vdW-DF2 missed our pass mark (0.2 eV and 25%, with differences under 50% off and 85% right in sign). Trends between faces are barely tested. No measured case had a halogen, a precursor or a large ligand, or was on Mo or a compound. In all 26 whole reactions that were checked against tabulated enthalpies (of metal halides, carbonyls and RuO₄), all four methods put the way from the gaseous precursor to the film too far uphill, by a mean 1.6 to 1.9 eV a molecule (47% to 57% of the mean size). Their spread doesn't show this error, and how it's shared among the steps is unknown."], "members": [{"member": "Mo(110)", "rev-vdW-DF2": -0.46, "r²SCAN+rVV10": -0.52, "optB88-vdW": -0.36, "RPBE": -0.3}, {"member": "Mo(111)", "note": "Mo(CH2CHCH2)Cp(CO)* has a ring that lies on the slab, and holds its Mo by only one carbon, so it's well on the way to splitting.", "rev-vdW-DF2": -0.42, "r²SCAN+rVV10": -0.41, "optB88-vdW": -0.51, "RPBE": -0.85}, {"member": "Mo(321)", "note": "Mo(CH2CHCH2)Cp(CO)* has a ring that lies on the slab, and holds its Mo by only one carbon, so it's well on the way to splitting.", "rev-vdW-DF2": -0.75, "r²SCAN+rVV10": -0.79, "optB88-vdW": -0.85, "RPBE": -1.09}], "agreement": {"margin": 0.05, "all methods but RPBE": {"on_each_member's_sign": {"agree": 3, "disagree": 0}, "on_each_pair's_order": {"agree": 2, "disagree": 1}}, "all methods": {"on_each_member's_sign": {"agree": 3, "disagree": 0}, "on_each_pair's_order": {"agree": 2, "disagree": 1}}, "r²SCAN+rVV10 against rev-vdW-DF2": {"on_each_member's_sign": {"agree": 3, "disagree": 0}, "on_each_pair's_order": {"agree": 2, "disagree": 0, "too_close_to_tell": 1}, "mean_difference": -0.03, "mean_absolute_difference_as_percent_of_the_mean_size": 6.7, "mean_absolute_difference_in_changes_between_members_as_percent_of_their_mean_size": 21.2}, "optB88-vdW against rev-vdW-DF2": {"on_each_member's_sign": {"agree": 3, "disagree": 0}, "on_each_pair's_order": {"agree": 2, "disagree": 0, "too_close_to_tell": 1}, "mean_difference": -0.03, "mean_absolute_difference_as_percent_of_the_mean_size": 17.8, "mean_absolute_difference_in_changes_between_members_as_percent_of_their_mean_size": 60.6}, "RPBE against rev-vdW-DF2": {"on_each_member's_sign": {"agree": 3, "disagree": 0}, "on_each_pair's_order": {"agree": 2, "disagree": 0, "too_close_to_tell": 1}, "mean_difference": -0.203, "mean_absolute_difference_as_percent_of_the_mean_size": 57.1, "mean_absolute_difference_in_changes_between_members_as_percent_of_their_mean_size": 178.8}}}, {"quantity": "the barrier, as the rise from the reactants to the highest of them, the top and the products, in eV", "methods_and_checks": ["Plane-wave PAW DFT. rev-vdW-DF2 made the structures and vibrations, from starts that learned potentials proposed, and r²SCAN+rVV10, optB88-vdW and RPBE are single points on those structures. optB88-vdW is close kin to rev-vdW-DF2, so their agreement shows little, and RPBE has no dispersion, so it binds large fragments too weakly. A star marks what is adsorbed. Each fragment is alone in its cell on a clean face, where a film that grows is crowded and rough. Energies are electronic, with no zero-point energy unless they say so. Against 15 barriers of small molecules on Ru, Rh, Ir and NiAl, derived from measurements (three are those of functionals that match molecular beams, one of them RPBE), the mean absolute error was 0.41 eV (46% of the mean size) in rev-vdW-DF2, 0.50 (55%) in r²SCAN+rVV10, 0.35 (39%) in optB88-vdW and 0.16 (18%) in RPBE. On average rev-vdW-DF2 put the 7 from the gas 0.56 eV (77%) too low, the 5 splittings on the surface 0.29 eV (31%) too low and the 3 recombinations 0.28 eV (22%) too high. In rev-vdW-DF2, 29 differences between them of over 0.2 eV (0.87 on average) were 58% off, and 86% had the right sign. So rev-vdW-DF2 missed our pass mark (0.2 eV and 25%, with differences under 50% off and 85% right in sign). RPBE met it. Trends between faces are barely tested. No measured case had a halogen, a precursor or a large ligand, or was on Mo or a silicide. In all 26 whole reactions that were checked against tabulated enthalpies (of metal halides, carbonyls and RuO₄), all four methods put the way from the gaseous precursor to the film too far uphill, by a mean 1.6 to 1.9 eV a molecule (47% to 57% of the mean size). Their spread doesn't show this error, and how it's shared among the steps is unknown."], "members": [{"member": "Mo(110)", "note": "The reactants are still whole on both sides of this saddle, so it only changes how they're bound.", "rev-vdW-DF2": 1.03, "r²SCAN+rVV10": 1.13, "optB88-vdW": 0.98, "RPBE": 1.14}, {"member": "Mo(111)", "note": "The reactants are still whole on both sides of this saddle, so it only changes how they're bound. Mo(CH2CHCH2)Cp(CO)* has a ring that lies on the slab, and holds its Mo by only one carbon, so it's well on the way to splitting.", "rev-vdW-DF2": 0.48, "r²SCAN+rVV10": 0.51, "optB88-vdW": 0.46, "RPBE": 0.41}, {"member": "Mo(321)", "note": "The saddle's mode hardly changes the reacting Mo–C distance, so it's mainly another motion, such as a turn, a slide or an approach to the slab. Mo(CH2CHCH2)Cp(CO)* has a ring that lies on the slab, and holds its Mo by only one carbon, so it's well on the way to splitting.", "rev-vdW-DF2": 0.2, "r²SCAN+rVV10": 0.2, "optB88-vdW": 0.18, "RPBE": 0.16}], "agreement": {"margin": 0.05, "all methods but RPBE": {"on_each_member's_sign": {"agree": 3, "disagree": 0}, "on_each_pair's_order": {"agree": 3, "disagree": 0}}, "all methods": {"on_each_member's_sign": {"agree": 3, "disagree": 0}, "on_each_pair's_order": {"agree": 3, "disagree": 0}}, "r²SCAN+rVV10 against rev-vdW-DF2": {"on_each_member's_sign": {"agree": 3, "disagree": 0}, "on_each_pair's_order": {"agree": 3, "disagree": 0}, "mean_difference": 0.0433, "mean_absolute_difference_as_percent_of_the_mean_size": 7.6, "mean_absolute_difference_in_changes_between_members_as_percent_of_their_mean_size": 12.0}, "optB88-vdW against rev-vdW-DF2": {"on_each_member's_sign": {"agree": 3, "disagree": 0}, "on_each_pair's_order": {"agree": 3, "disagree": 0}, "mean_difference": -0.03, "mean_absolute_difference_as_percent_of_the_mean_size": 5.3, "mean_absolute_difference_in_changes_between_members_as_percent_of_their_mean_size": 3.6}, "RPBE against rev-vdW-DF2": {"on_each_member's_sign": {"agree": 3, "disagree": 0}, "on_each_pair's_order": {"agree": 3, "disagree": 0}, "mean_difference": 0.0, "mean_absolute_difference_as_percent_of_the_mean_size": 12.9, "mean_absolute_difference_in_changes_between_members_as_percent_of_their_mean_size": 21.7}}}]}